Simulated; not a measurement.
{"formula": "Sr2GaN", "space_group": "Pnma", "property": "optical response and colour of a metal", "method": {"name": "r²SCAN+rVV10", "program": "dft", "known_error": "In our tests on 21 metals, its reflectance near 633 nm missed the measured one by 4 percentage points in the median, but by 19 to 28 in copper, TiN and AuAl₂, and in an earlier test by 38 in VN."}, "notes": ["The spectrum is that of independent particles, without local fields or spin–orbit coupling. The free electrons' damping isn't calculated, but taken as 0.1 eV. The transitions between bands are smeared by 0.1 eV, and their lifetimes, which would smooth peaks and dips, are left out.", "A reflectance is a flat surface's at normal incidence, and the colour is that of its mirror reflection in daylight. They and ε are means over polarisations. The film is free-standing and has that mean ε, and the sunlight is AM1.5G. The sphere is far smaller than the wavelength, and a value for a range is a mean over photon energy. The dip is the lowest clear local minimum from 390 to 750 nm, and its place is only rough.", "The lowest plasmon is taken as the first energy at which ε₁ rises through zero with an ε₂ under 2, or under 5 if that zero is sharp. The strongest peak of energy loss can lie far higher."], "structure": {"cell": {"a": 7.238, "b": 5.318, "c": 10.036}, "sites": [["Sr", "4c", 0.047, 0.25, 0.2133], ["Sr", "4c", 0.1488, 0.25, 0.5737], ["Ga", "4c", 0.2018, 0.25, 0.914], ["N", "4c", 0.3471, 0.25, 0.0748]], "relaxed_in": "r²SCAN+rVV10", "starting_structure": "a calculated one from the Alexandria database"}, "values": {"unscreened_plasma_energy_of_free_electrons_eV": 1.54, "least_unscreened_plasma_energy_over_polarisations_eV": 1.39, "polarisation_of_plasmon_and_onset": "along b", "lowest_plasmon_eV": 1.73, "interband_onset_eV": null, "width_of_clear_window_above_plasmon_eV": 0.0, "reflectance_percent": {"450 nm": 30, "550 nm": 24, "633 nm": 20, "650 nm": 20}, "permittivity_at_633_nm": {"ε1": 3.4, "ε2": 3.2}, "dip_in_reflectance": {"wavelength_nm": 640, "reflectance_percent": 20}, "interband_ε2": {"0.5 eV": 46, "0.75 eV": 29, "1 eV": 14, "1.25 eV": 8.9, "1.5 eV": 4.1, "2 eV": 3.4, "3 eV": 5.1, "5 eV": 4.3}, "colour_CIELAB": {"L*": 56, "a*": -3, "b*": -8, "C*": 8}, "sunlight_absorbed_by_an_opaque_piece_percent": 61, "daylight_through_a_10_nm_film_percent": 61, "width_of_hyperbolic_range_eV": 0.0, "absorption_of_a_small_sphere_in_water_um2_per_um3": {"400 to 700 nm": 18, "700 to 1350 nm": 18}, "mean_interband_ε2_from_800_to_2500_nm": 19}, "ground_state": {"method": "r²SCAN+rVV10", "program": "dft", "energy_above_hull_meV_per_atom": 37, "magnetic_order": "none"}, "notes_on_the_results": {"notes": ["The free electrons' plasma energy is 1.54 eV (1.4 along a, 1.7 along b and 1.5 along c). The plasmon is given for light polarised along b, where the crystal conducts best. That polarisation's ε₁ first rises through zero at 0.16 eV, but with an ε₂ of 89 that is too damped to count as a plasmon. The lowest zero that is sharp, or has little loss, is the plasmon at 1.73 eV. By axis, the lowest plasmons are: 7.91 eV (a zero at 0.16 eV is too damped) along a, 1.73 eV (a zero at 0.16 eV is too damped) along b and none under 8 eV (a zero at 0.74 eV is too damped) along c.", "Up to 8 eV, the mean ε₂ of the transitions between bands has local peaks of 6.8 at 2.7 eV and 5.2 at 5.8 eV. For light polarised along b, the ε₂ of the transitions between bands is already over 1 at 0.3 eV, the lowest energy that is looked at, so no onset is given. It is over 1 at the plasmon, so no clear window, in which it would stay under 1, opens there.", "At 633 nm, by axis, ε is 0.73 + 4.6i along a, 2.6 + 2.0i along b and 7.0 + 3.2i along c. Depending on the polarisation, it reflects 27% along a, 11% along b and 23% along c, a contrast of 16 points.", "Between 0.5 and 5 eV, a small sphere of it in water absorbs with its most prominent peak at 1.50 eV, where its cross-section for each volume is 35 μm² per μm³ and ε is −3.3 + 2.5i for the polarisation that absorbs most. By 5 eV that cross-section has risen further, to 55. The sphere's plasmon needs ε₁ near −3.5 and a small ε₂.", "From 5.80 eV to 8 eV, the highest that is looked at, ε₁ is negative for one polarisation and positive for another, and that is the widest of several such stretches. But to count as hyperbolic it has to be larger in size than ε₂ in both, and no such range is 0.05 eV wide. Within that stretch it comes nearest at 7.69 eV, where ε is −0.27 + 2.3i along a, 0.48 + 1.9i along b and −0.52 + 2.0i along c."]}, "run_times": {"this_property": ["r²SCAN+rVV10 single point with independent-particle optics (16 atoms, 144 k-points, 36-point k-mesh for the optics, 226 bands, k·p interpolation between the k-points): 46 s on 16 vCPUs (AMD EPYC)."]}}